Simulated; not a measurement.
{"step": "SiHCl3* → SiCl3* + H*", "covered_by": "O*, 9 in the cell, or 7.7 a nm²", "face": "CoSi(100)", "about": "Part of a network of reactions for the thermal atomic layer deposition of CoSi on itself. The slab was cut from the crystal at rev-vdW-DF2's lattice (a = 4.419 Å), and is 7.5 Å thick, with its lowest 50% of atoms held and Co and Si outermost. In rev-vdW-DF2 it had the lowest surface energy, by only 1 to 3%, of 29 endings of 6 low-index faces that aren't polar, each in its smallest cell, at chemical potentials midway between those of the film's equilibria with its two neighbouring solids. In rev-vdW-DF2's tests of this slab with Cl, CO and an adatom, a finer k-mesh than the energies' moved an energy of adsorption by up to 0.008 eV (0.5%), a wider cell (where the site was the same) by 0.005 eV (0.3%), and more held layers by 0.01 eV (0.7%), where the percentages are of those energies' mean size. The clean slab has no moment in rev-vdW-DF2, but r²SCAN+rVV10 has a magnetic state that is 20 meV an atom lower, which isn't used.", "method": "Plane-wave PAW DFT in our DFT code. rev-vdW-DF2 made the structures and vibrations, from starts that learned potentials proposed, and r²SCAN+rVV10, optB88-vdW and RPBE are single points on those structures. optB88-vdW is close kin to rev-vdW-DF2, so their agreement shows little. RPBE has no dispersion, so it binds large fragments too weakly, to the slab and to each other. A star marks what is adsorbed. Energies are electronic, with no zero-point energy unless they say so. PET-MAD ran with D3 dispersion. The slab is Co48Si48, with its lowest 48 atoms held, in a cell of 1.17 nm² by 25 Å, with a dipole correction. Its k-mesh is 2×2 shifted for structures and 3×3 for energies, which are extrapolated from a Gaussian smearing of 0.2 eV. Each energy had a search for lower electronic states. rev-vdW-DF2's also tested for a magnet, and the other methods have spin only where it found one. In a bond or a structure the slab's atoms are marked (s) and the layer's (l), and z is from the slab's highest atom under the layer alone. Atoms count as bonded within 1.22 times the sum of their covalent radii plus 0.1 Å, and hollows of different stacking aren't told apart. Wavenumbers are with the slab held still, so by the reduced mass the stretch of a bond to one of its atoms is too low, by up to about half where that atom is much the lighter. The layer is held still too, so the stretch of a heavy atom's bond to one of its light atoms can be several times too low. The layer's copies are spectators, and whatever the equation names is added to them. Every structure has that same count, which stay whole on the slab but are arranged anew, and its energy is taken against the layer alone, as its own search arranged it, which needn't be the lowest way. What is added can squeeze the spectators into the rest of a small cell, which can cost more than on a wide face at this coverage. Only a metal atom that is added, bare or in a complex, may bond to spectators, and not if one of its ligands is their like. Any other bond to one counts as another species, and so as another step. Whether such a layer would form, or last at a process's temperature, isn't tested here. Each reactant and product is at its lowest found, in a cell of its own with the whole layer. But SiHCl3* was sought by landing the free molecule, so a lower form may lie behind a barrier. A path may pass through such a form, and the values still count from the given one.", "the_layer_alone_in_rev-vdW-DF2": {"copies_by_their_bonds": {"O to 1 Co and 2 Si": 6, "O to 2 Co and 1 Si": 2, "O to 1 Co and 1 Si": 1}}, "search": "The learned potential PET-MAD began 18 scans and 40 guesses with the bonds half made, tried tops in 112 further arrangements of the spectators, and refined the lowest. DFT tried 2 of its lowest paths, and a lower one may exist. Moves between sites, of the spectators too, are taken to be faster than the step.", "known_errors": ["Against 15 barriers of small molecules on Ru, Rh, Ir and NiAl, derived from measurements (three are those of functionals that match molecular beams, one of them RPBE), the mean absolute error was 0.41 eV (46% of the mean size) in rev-vdW-DF2, 0.50 (55%) in r²SCAN+rVV10, 0.35 (39%) in optB88-vdW and 0.16 (18%) in RPBE. On average rev-vdW-DF2 put the 7 from the gas 0.56 eV (77%) too low, the 5 splittings on the surface 0.29 eV (31%) too low and the 3 recombinations 0.28 eV (22%) too high. In rev-vdW-DF2, 29 differences between them of over 0.2 eV (0.87 on average) were 58% off, and 86% had the right sign. So rev-vdW-DF2 missed our pass mark (0.2 eV and 25%, with differences under 50% off and 85% right in sign). RPBE met it. Trends between faces are barely tested. No measured case had a halogen, a precursor or a large ligand, or was on Mo or a silicide.", "That check is of clean faces. Among spectators only two values were checked, water's binding among O on Ru and CO's barrier to burning among O on Rh (with 0.44 of a layer, against the measured 0.5), and the mean absolute error was 0.18 eV (20% of the mean size) in rev-vdW-DF2, 0.33 (37%) in r²SCAN+rVV10, 0.18 (21%) in optB88-vdW and 0.27 (30%) in RPBE. These are too few for a pass.", "A lower arrangement may exist. A fragment that is no step's reactant has seldom had such a start.", "Of 161 random states and tops on covered faces, a search twice as long from another seed found one lower by over 0.1 eV for 29 (18%), by 1.12 eV at most, and only a higher one for 25. It found one for 1 of the 2 that had none.", "In 14 random cases with no spin in the narrower cells, VASP's r²SCAN+rVV10 gave the saddles' heights over their two ends within 0.008 eV of this program's on average (1.0% of their mean size), and 0.04 eV at worst."], "outcome": "The top is a saddle that was converged on DFT's forces, with a negative curvature along its mode. DFT relaxations from its two sides gave the structures before and after it. Those could stop at 0.05 eV/Å, so either may be a shelf and no true minimum. The Si–H distance is already 1.95 Å in the minimum before this saddle, which is past what counts as a bond. DFT also followed that first stretch, and its top lies 0.26 eV lower in rev-vdW-DF2, though that is no converged saddle.", "top_above_the_reactants_eV": {"covered": {"rev-vdW-DF2": 0.26, "r²SCAN+rVV10": 0.28, "optB88-vdW": 0.34, "RPBE": 0.73, "range": "0.47 eV, 117% of their mean size (0.08 eV without RPBE)"}, "clean": {"r²SCAN+rVV10": -0.05, "optB88-vdW": 0.15, "RPBE": 0.04}}, "top_above_the_free_molecule_eV": {"covered": {"r²SCAN+rVV10": -0.72, "optB88-vdW": -0.58, "RPBE": 0.87, "signs": "differ, but only by RPBE's"}, "clean": {"r²SCAN+rVV10": -1.32, "optB88-vdW": -1.04, "RPBE": 0.04}}, "top_above_the_products_eV": {"clean": {"r²SCAN+rVV10": 0.44, "optB88-vdW": 0.6, "RPBE": 0.68}}, "reaction_energy_eV": {"clean": {"r²SCAN+rVV10": -0.49, "optB88-vdW": -0.45, "RPBE": -0.65}}, "rise_of_the_top_from_the_clean_face_eV": {"r²SCAN+rVV10": 0.6, "optB88-vdW": 0.47, "RPBE": 0.83, "signs": "agree"}, "rates": {"about": "By transition-state theory, at kT/h over the highest in free energy of the top and the two sides, with no tunnelling, diffusion or count of equivalent paths. Where two fragments meet, a constant is per site, and is to be multiplied by both coverages. The adsorbate's atoms vibrate harmonically on a rigid slab, with imaginary modes and those under 50 cm⁻¹ raised to that, which understates the entropy of what is loosely bound. They leave out the layer's own vibrations and the entropy of its arrangements.", "°C": [200, 300, 400], "forward": {"rev-vdW-DF2_zero_point_change_to_the_top_eV": -0.08, "rev-vdW-DF2_prefactor_over_the_top_at_300_°C_per_s": "1.3e+12", "log10_rate_constant_per_s": {"rev-vdW-DF2": [10.2, 10.6, 10.9], "r²SCAN+rVV10": [10.0, 10.4, 10.7], "optB88-vdW": [9.3, 9.8, 10.2], "RPBE": [5.2, 6.5, 7.3], "range": [5.0, 4.1, 3.6], "range_without_RPBE": [0.9, 0.8, 0.7]}}, "from_the_gas": {"about": "Of an ideal gas that is trapped at every collision, and then either leaves or takes this step, on 15 sites a nm². It assumes a free way to where the path begins, which may be a ready hole in the layer, so the real chance may be orders of magnitude lower.", "collisions_per_site_and_s_at_10_Pa": [6900.0, 6300.0, 5800.0], "log10_chance_per_collision_if_the_way_in_is_free": {"rev-vdW-DF2": [0.0, 0.0, -0.2], "r²SCAN+rVV10": [0.0, 0.0, 0.0], "optB88-vdW": [0.0, -0.1, -0.2], "RPBE": [-13.5, -11.8, -10.6], "range": [13.5, 11.8, 10.6], "range_without_RPBE": [0.0, 0.1, 0.2]}}}, "in_rev-vdW-DF2": {"apart": {"SiHCl3*": "Cl to 1 Co", "SiCl3*": "Cl to 1 Co; Si to 1 Co", "H*": "H to 1 Co and 1 Si"}, "along_the_path": {"before": {"eV_against_the_top_on_the_structures_mesh": -0.26, "parting_Si2–H3_Å": 1.95, "bonded": "Si to 1 Co and 1 Si; H to 1 Co; Cl to 1 Co; Cl to 1 Si"}, "top": {"eV_against_the_top_on_the_structures_mesh": 0.0, "parting_Si2–H3_Å": 2.35, "bonded": "Si to 1 Co and 1 Si; H to 1 Co; Cl to 1 Co; Cl to 1 Si"}, "after": {"eV_against_the_top_on_the_structures_mesh": -0.09, "parting_Si2–H3_Å": 2.65, "bonded": "Si to 1 Co and 1 Si; H to 1 Co and 1 Si; Cl to 1 Co; Cl to 1 Si"}}, "at_the_top": {"bonds_to_the_slab_Å": {"Si2–Co(s)": [2.2], "Si2–Si(s)": [2.84], "H3–Co(s)": [1.54], "Cl4–Co(s)": [2.34], "Cl5–Si(s)": [2.44]}, "own_bonds_Å": {"Cl1–Si2": 2.05, "Si2–Cl4": 2.23, "Si2–Cl5": 2.22}, "bader_charge_e": -0.4, "bader_charges_e": {"Cl1": -0.69, "Si2": 1.81, "H3": -0.22, "Cl4": -0.61, "Cl5": -0.68}, "work_function_eV": {"the_layer_alone": 5.64, "with_it": 5.45}, "moment_of_the_cell_μB": {"the_layer_alone": 0.58, "with_it": 0.15}, "wavenumbers_cm-1": "582i 55 75 82 112 148 167 181 195 237 362 387 545 809 1621", "sum_of_the_atoms_moments_without_their_signs_μB": {"about": "Some moments are opposed, so a change in the cell's moment may be one of their order.", "the_layer_alone": 3.1, "with_it": 3.2}, "to_the_nearest_spectators_Å": ["H3–O(l) 2.21", "Si2–O(l) 3.07", "Cl5–O(l) 3.15"], "structure_Å": "Cl1 0.00 0.00 3.47; Si2 1.23 -0.44 1.89; H3 0.27 0.97 0.27; Cl4 2.65 1.27 1.94; Cl5 2.58 -1.97 2.78; Si(s) 1.72 -3.00 0.75; Co(s) 0.48 -1.17 -0.05; Co(s) -0.63 1.11 -0.97; Co(s) 3.11 1.70 -0.31; O(l) -1.92 0.73 0.55; O(l) -1.27 -1.81 0.74; O(l) 0.34 -3.70 1.40"}}, "notes": ["SiHCl3* is bound differently on the clean face (Si to 1 Co; Cl to 1 Co (×2)), so the two faces' values are of unlike states.", "On the clean face, the Si–H distance is already 1.96 Å in the minimum before the saddle, which is past what counts as a bond. ", "The top's structure and vibrations were found without spin. Its single point has spin, which lowers it by 0.04 eV in rev-vdW-DF2.", "Where a top lies below the reactants or the products, the barrier is only the rise to the higher of those.", "In RPBE the reactant lies above the free molecule at this structure, so barriers and rates from that state mean little there."], "doubts": ["The barrier to getting through the layer from the gas has no estimate here, and may be what limits this step.", "Some of these results are doubtful; see the notes after them."], "notes_on_the_results": {"doubts": ["SiHCl3*, with the layer, moves an atom of the slab by about 1.79 Å, so it doesn't simply lie on the face as that was cut.", "SiHCl3* has a moment, but r²SCAN+rVV10 would make the whole slab a magnet. So that method ran without spin, and its energy includes rev-vdW-DF2's change with spin, of -0.06 eV.", "In rev-vdW-DF2 1 of 6 starts of SiHCl3* didn't stay as they were. The lowest of those moved an atom of the surface by 1.9 Å, 0.57 eV above the given state.", "On PET-MAD 14 of 56 starts of SiHCl3* broke up, so it may split where it reaches the slab, as most of those starts put it in a ready hole in the layer. Its state is only the lowest that stayed whole.", "SiHCl3* on the clean face has a pose 0.54 eV lower in rev-vdW-DF2 that counts as broken, though its Si–H distance is only 1.91 Å, so its energy depends on where a bond is taken to end.", "In rev-vdW-DF2 4 of 5 starts of SiHCl3* on the clean face didn't stay as they were. The lowest of those became SiCl3* + H*, 0.54 eV below the given state, which may be short-lived.", "On PET-MAD 16 of 112 starts of SiHCl3* on the clean face broke up, so it may split as it lands. Its state is only the lowest that stayed whole.", "SiCl3*, with the layer, moves an atom of the slab by about 1.23 Å, so it doesn't simply lie on the face as that was cut.", "SiCl3* has a moment, but r²SCAN+rVV10 would make the whole slab a magnet. So that method ran without spin, and its energy includes rev-vdW-DF2's change with spin, of -0.01 eV.", "H*, with the layer, moves an atom of the slab by about 1.72 Å, so it doesn't simply lie on the face as that was cut.", "In rev-vdW-DF2 2 of 5 starts of H* didn't stay as they were. The lowest of those moved an atom of the surface by 1.8 Å, 0.32 eV below the given state, which may be short-lived.", "The top, with the layer, moves an atom of the slab by about 1.52 Å, so it doesn't simply lie on the face as that was cut.", "The top has a moment, but r²SCAN+rVV10 would make the whole slab a magnet. So that method ran without spin, and its energy includes rev-vdW-DF2's change with spin, of -0.05 eV.", "The top is taken against the reactant's rearranged layer too.", "The layer alone has a moment, but r²SCAN+rVV10 would make the whole slab a magnet. So that method ran without spin, and its energy includes rev-vdW-DF2's change with spin, of -0.02 eV.", "In rev-vdW-DF2 the minimum just after the top is shallow, and lies about 1.46 eV above the products' own states. The way on from there wasn't followed, so the barrier may be too low."]}, "run_times": ["a search for a fragment's layers with the learned potential PET-MAD (124 atoms): 7,190 s on 16 vCPUs (AMD EPYC).", "anneals by molecular dynamics, and relaxations with a learned potential, and not DFT (105 atoms): 126 s on one shared H100.", "relaxations with a learned potential, and not DFT (105 atoms): 1 s on one shared H100.", "rev-vdW-DF2 relaxation of a slab in our DFT code, 5 runs (105 atoms): 70 to 120 s each on 16 vCPUs (AMD EPYC).", "rev-vdW-DF2 single point on a slab in our DFT code, with a search for lower electronic states, 9 runs (105 to 110 atoms): 27 to 1,667 s each on 16 vCPUs (AMD EPYC, Intel Xeon).", "a search for a fragment's poses with the learned potential PET-MAD (101 atoms): 1,091 s on 16 vCPUs (AMD EPYC).", "a search for a step's saddles with the learned potential PET-MAD, 2 runs (101 to 110 atoms): 974 to 2,951 s each on 16 vCPUs (AMD EPYC, Intel Xeon).", "a search for a fragment's poses among spectators with the learned potential PET-MAD (110 atoms): 954 s on 16 vCPUs (AMD EPYC).", "rev-vdW-DF2 search for a saddle and its ends in our DFT code, with the learned potential PET-MAD choosing the steps, 2 runs (110 atoms): 846 to 1,209 s each on 16 vCPUs (Intel Xeon).", "r²SCAN+rVV10 single point on a slab in our DFT code, with a search for lower electronic states, 3 runs (105 to 110 atoms): 133 to 306 s each on 16 vCPUs (AMD EPYC).", "optB88-vdW single point on a slab in our DFT code, with a search for lower electronic states, 3 runs (105 to 110 atoms): 781 to 1,282 s each on 32 vCPUs (Intel Xeon).", "RPBE single point on a slab in our DFT code, with a search for lower electronic states, 3 runs (105 to 110 atoms): 736 to 916 s each on 32 vCPUs (Intel Xeon).", "rev-vdW-DF2 force constants of an adsorbate by finite differences in our DFT code (110 atoms): 595 s on 16 vCPUs (AMD EPYC)."]}